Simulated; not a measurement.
{"formula": "MnSeO4·H2O", "space_group": "C2/c", "property": "orbital make-up of the electronic states", "method": {"name": "r²SCAN+U (U = 1.7 eV on Mn), with Löwdin's projections of the states", "program": "our DFT code", "known_error": "In our tests on eleven compounds of Cr to Ni, VASP's U, which acts on other orbitals than our DFT code's, gave the d states 1 to 9 points more of the valence edge, in one made the lowest empty state another band's, and moved the d states' centre up by up to 0.4 eV and the anion's p down by up to 0.6 in the five where those were compared, while another choice of orbitals often changes a share by 10 to 60% of itself."}, "notes": ["Our DFT code projects the states on free atoms' orbitals, made orthogonal by Löwdin's method, and our own script averages over energy, so counts and shares are approximate.", "A shell's centre is the mean energy of the middle 80% of its filled states, over all its element's atoms, and its marks are the means around their 10% and 90% points. Its count includes its share of the bonds, so a formally empty shell has one too.", "What a shell has below the lowest energy that is counted, as in the 2s bands of N, O and F, is left out, so its count can be short.", "Energies are from the valence-band top, and states are counted down to −12 eV. A shell may have gaps between its marks, so its centre is a mean and needn't be a level. Weight in a distant band can pull a mark far out, and the centre too.", "The U lowers the filled states of the shell that it acts on and raises the empty ones, so these figures depend on its size.", "The shares of the highest filled and the lowest empty state are means over any states that are degenerate with them. Those within 0.3 eV can differ, since a flatter band nearby can outweigh that state.", "These states are calculated without spin–orbit coupling, which would split Se 4p.", "The remaining notes are on the crystal's structure and ground state.", "In our tests on oxides of divalent Mn or Ni, the gap in r²SCAN with a U was mostly too narrow, by up to 1.8 eV.", "r²SCAN+U can choose the wrong magnetic order, or give one to a crystal that really has none."], "caution": "Some of these results are doubtful; see the notes after them.", "values": {"filled_shells": {"Mn 3d": {"electrons_per_atom": 5.1, "centre_eV": -2.17, "lower_mark_eV": -4.8, "upper_mark_eV": -0.4}, "H 1s": {"electrons_per_atom": 0.4, "centre_eV": -8.47, "lower_mark_eV": -9.3, "upper_mark_eV": -5.4}, "Se 4p": {"electrons_per_atom": 1.4, "centre_eV": -6.8, "lower_mark_eV": -7.3, "upper_mark_eV": -4.3}, "O 2p": {"electrons_per_atom": 5.0, "centre_eV": -4.09, "lower_mark_eV": -7.9, "upper_mark_eV": -1.8}}, "shares_within_0.3_eV_of_the_valence_band_top_percent": {"Mn 3d": 56, "O 2p": 38, "Se 4p": 1, "the rest": 5}, "shares_within_0.3_eV_of_the_conduction_band_bottom_percent": {"O 2p": 26, "H 1s": 7, "Mn 3d": 2, "the rest": 65}, "shares_of_the_highest_filled_state_percent": {"Mn 3d": 50, "O 2p": 45, "Se 4p": 1, "the rest": 5}, "shares_of_the_lowest_empty_state_percent": {"O 2p": 23, "H 1s": 7, "Mn 3d": 2, "the rest": 68}}, "structure": {"cell": {"a": 7.106, "b": 8.265, "c": 7.884, "beta": 116.13}, "sites": [["Mn", "4c", 0.25, 0.25, 0], ["H", "8f", 0.0834, 0.0411, 0.7076], ["Se", "4e", 0, 0.4137, 0.25], ["O", "4e", 0, 0.8886, 0.25], ["O", "8f", 0.0119, 0.3017, 0.0836], ["O", "8f", 0.2109, 0.4695, 0.8408]], "relaxed_in": "r²SCAN+U (U = 1.7 eV on Mn)", "starting_structure": "a calculated one from the Materials Project"}, "ground_state": {"method": "r²SCAN+U", "program": "our DFT code", "energy_above_hull_meV_per_atom": 22, "magnetic_order": "antiferromagnetic"}, "notes_on_the_results": {"notes": ["The rest of the states lies in shells that aren't named, such as most elements' outer s, or in no orbital, as between the atoms. At the conduction-band bottom it is so large that the named shells are a poor description. Most metals' empty p shells aren't projected on, so their neighbours' counts and shares take in part of that weight."]}, "run_times": {"this_property": ["Our DFT code, r²SCAN+U single point with density of states (36 atoms, 48 k-points, 504-point k-mesh for the density of states, spin-polarised): 76 s on 16 vCPUs (AMD EPYC)."]}}